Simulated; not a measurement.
{"formula": "BaAlGeH", "space_group": "P3m1", "property": "effective masses", "method": {"name": "r²SCAN without spin–orbit coupling or phonons, as the bare bands' conductivity masses, averaged over each edge's carriers at 300 K", "program": "The DFT code and BoltzTraP2 26.3.1", "known_error": "In our tests against HSE06 with spin–orbit coupling, r²SCAN's mean masses were 8% off for the electrons of 12 semiconductors and 13% off for the holes of nine, which were mostly too light."}, "notes": ["A carrier's mass is the harmonic mean over directions.", "The distance to the next band is the least at one k-point, among the states within 0.1 eV of the edge.", "Coordinates of k are in the reciprocal axes of the conventional cell."], "structure": {"cell": {"a": 4.345, "c": 5.264}, "sites": [["Ba", "1a", 0, 0, 0], ["Al", "1b", "1/3", "2/3", 0.4603], ["Ge", "1c", "2/3", "1/3", 0.5478], ["H", "1b", "1/3", "2/3", 0.1334]], "relaxed_in": "r²SCAN", "starting_structure": "a measured one, of the deuterated compound, from the Crystallography Open Database"}, "values": {"electron_mass_mₑ": 0.37, "electron_masses_by_direction_mₑ": {"in the ab plane": 0.28, "along c": 1.2}, "electron_density_of_states_mass_mₑ": 1.8, "effective_density_of_conduction_states_at_300_K_per_cm3": 5.9e+19, "conduction_bottom_at": "near k = (0.44, 0, 0.13)", "distance_to_the_next_conduction_band_eV": 1.49, "hole_mass_mₑ": 0.69, "hole_masses_by_direction_mₑ": {"in the ab plane": 0.54, "along c": 1.5}, "hole_density_of_states_mass_mₑ": 1.4, "effective_density_of_valence_states_at_300_K_per_cm3": 4e+19, "valence_top_at": "near k = (0.02, 0.02, 0.5)", "distance_to_the_next_valence_band_eV": 0.0}, "ground_state": {"method": "r²SCAN", "program": "dft", "energy_above_hull_meV_per_atom": 0, "magnetic_order": "none"}, "notes_on_the_results": {"notes": ["The remaining notes are on the crystal's structure and ground state.", "At its size, the gap in r²SCAN is typically 20 to 40% too narrow, by our tests, and can be under half the real one."]}, "run_times": {"this_property": ["r²SCAN single point with band energies, 6 runs (4 atoms, 135 k-points): from 7 s (bands at 2 k-points) to 20 s (bands at 283 k-points) on 4 vCPUs (AMD EPYC), summing to 73 s.", "BoltzTraP2, band interpolation and Boltzmann transport (4 atoms, 4 bands, 581 irreducible k-points): 9 s on 4 vCPUs (Intel Xeon).", "Together these used 5.5 vCPU-minutes."]}}